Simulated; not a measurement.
{"formula": "CoPt9In2", "space_group": "P4/mmm", "property": "Bader charges", "method": {"name": "r²SCAN, with Bader's analysis of the density", "program": "our DFT code", "known_error": "In our tests on over 100 crystals, our DFT code's and VASP's mean charges of an element differed by 0.01 e in the median, and by about 0.3 e at most, in perchlorates, where our DFT code's match a calculation with all the electrons."}, "notes": ["Sites are numbered by element in the order of the structure's list, and are given only where an element's atoms differ by 0.05 e or more.", "A Bader charge is not an oxidation state: in a salt it's usually smaller, and in an alloy it also counts how the atoms share the space.", "Our own script averages the atoms' charges, and gives any maximum of the density on a bond between two like atoms of a non-metal or metalloid to those atoms.", "Electrons between the atoms, as in an electride, count as an atom's unless the density has a maximum there.", "The values leave out spin–orbit coupling.", "The remaining notes are on the crystal's structure and ground state.", "r²SCAN puts the magnetic metals Cr, Fe and Co too low in energy beside many of their compounds, so one that has been made can seem unstable, most of all where that element is among its competing phases.", "r²SCAN can give a metal moments that are too large, or that the real one lacks, and can choose the wrong order."], "structure": {"cell": {"a": 3.964, "c": 11.932}, "sites": [["Co", "1a", 0, 0, 0], ["Pt", "1c", 0.5, 0.5, 0], ["Pt", "2e", 0, 0.5, 0.5], ["Pt", "2h", 0.5, 0.5, 0.329], ["Pt", "4i", 0, 0.5, 0.1564], ["In", "2g", 0, 0, 0.3293]], "relaxed_in": "r²SCAN", "starting_structure": "a calculated one from the Alexandria database"}, "values": {"mean_charges_e": {"Co": 0.81, "Pt": -0.34, "In": 1.14}, "charges_of_unlike_sites_e": {"Pt1": -0.19, "Pt2": -0.38, "Pt3": -0.42, "Pt4": -0.33}, "mean_basin_volumes_Å3": {"Co": 9.8, "Pt": 16.9, "In": 12.7}}, "ground_state": {"method": "r²SCAN", "program": "our DFT code", "energy_above_hull_meV_per_atom": 9, "magnetic_order": "ferromagnetic"}, "run_times": {"this_property": ["Our DFT code, r²SCAN single point with Bader charges (12 atoms, 648 k-points, spin-polarised): 29 s on 16 vCPUs (AMD EPYC)."]}}